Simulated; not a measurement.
{"formula": "LaP3O9", "space_group": "C222_1", "property": "Bader charges", "method": {"name": "r²SCAN, with Bader's analysis of the density", "program": "our DFT code", "known_error": "In our tests on over 100 crystals, our DFT code's and VASP's mean charges of an element differed by 0.01 e in the median, and by about 0.3 e at most, in perchlorates, where our DFT code's match a calculation with all the electrons."}, "notes": ["Sites are numbered by element in the order of the structure's list, and are given only where an element's atoms differ by 0.05 e or more.", "A Bader charge is not an oxidation state: in a salt it's usually smaller, and in an alloy it also counts how the atoms share the space.", "Our own script averages the atoms' charges, and gives any maximum of the density on a bond between two like atoms of a non-metal or metalloid to those atoms.", "The remaining notes are on the crystal's structure and ground state.", "The gap in r²SCAN is typically 20 to 30% too narrow, by our tests."], "caution": "The crystal's structure or ground state is in some doubt; see the notes after the results.", "structure": {"cell": {"a": 8.678, "b": 11.316, "c": 7.424}, "sites": [["La", "4a", 0.1266, 0, 0], ["P", "4a", 0.7474, 0, 0], ["P", "8c", 0.0076, 0.3262, 0.4511], ["O", "4b", 0, 0.3768, 0.25], ["O", "8c", 0.023, 0.1976, 0.0436], ["O", "8c", 0.1383, 0.3917, 0.9598], ["O", "8c", 0.1501, 0.3726, 0.5356], ["O", "8c", 0.1565, 0.0194, 0.6658]], "relaxed_in": "r²SCAN", "starting_structure": "a measured one from the Crystallography Open Database"}, "values": {"mean_charges_e": {"La": 2.38, "P": 3.89, "O": -1.56}, "charges_of_unlike_sites_e": {"O1": -1.62, "O2": -1.54, "O3": -1.61, "O4": -1.53, "O5": -1.54}, "mean_basin_volumes_Å3": {"La": 18.2, "P": 2.9, "O": 16.7}}, "ground_state": {"method": "r²SCAN", "program": "our DFT code", "energy_above_hull_meV_per_atom": 0, "magnetic_order": "none"}, "notes_on_the_results": {"notes": ["The basins leave out 3% of the cell, where the density is under 0.001 electrons per bohr³.", "The remaining notes are on the crystal's structure and ground state.", "Learned potentials relaxed some other structures of this formula and put them higher, and DFT didn't calculate them, so one may still be lower."]}, "run_times": {"this_property": ["Our DFT code, r²SCAN single point with Bader charges (26 atoms, 128 k-points): 24 s on 16 vCPUs (Intel Xeon)."]}}